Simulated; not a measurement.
{"stack_from_the_bottom_up": "RhAl(110) | one sheet of graphene | RhAl(110)", "subject": "The electrical resistance and the adhesion of a thin crystalline layer between two conductors, as at the floor of a via in a chip's wiring.", "series": ["Conductors on both sides of one sheet of graphene (what changes is the conductor, and with it the match of the lattices)", "Liners between two crystals of RhAl(110) (what changes is the liner, which is one sheet, a film of about 1 nm, or a few such films)"], "method": {"structure": "Plane-wave PAW r²SCAN+rVV10 in our DFT code, at 0 K, with a smooth cutoff centred on 450 eV and no spin–orbit coupling. The slab has 124 atoms and 63 Å², with vacuum beyond it and a dipole correction. Its crystals share one plane lattice, at which each bulk was relaxed along the normal. Each lead's outer planes keep that bulk's spacing, and the upper ones move as one block. The rest was relaxed with 12 k-points in the plane and 0.2 eV of Gaussian smearing, without spin.", "search": "The learned potentials PET-MAD-XS and PET-MAD proposed forms, in 360 relaxations and short anneals. Those varied each crystal's translation and twin, and the number of each lead's atoms at its face (by whole formula units), which come from or go to its bulk. 2 of 2 independent searches ended within 0.01 J/m² of PET-MAD's lowest. r²SCAN+rVV10 relaxed 4 forms, and the lowest that kept both leads' crystals whole is given. The faces, their terminations and orientation, and the repeat were chosen, and not searched. The interfaces were kept sharp, so mixing and reaction weren't tried.", "resistance": "Landauer transmission at zero bias between two semi-infinite perfect crystals, from plane-wave PAW DFT in our DFT code, in r²SCAN, PBEsol and LAK (the meta-GGA of Lebeda, Aschebrock and Kümmel), all on one structure. The junction's potential comes from a slab of 224 atoms, with about 15 Å or more of each crystal, k-points that span 38 Å or more, a Gaussian smearing of 0.1 eV and no search for lower electronic states. Each crystal's potential comes from a bulk run of its own. The plane waves fade out smoothly around 450 eV in r²SCAN, 390 eV in PBEsol and 570 eV in LAK. The conductance per area, G, is averaged over the electrons' energies at 300 K, with the atoms at rest, and is summed over 1,823 inequivalent k-points in r²SCAN, which the program refined. With G₁ and G₂ the perfect crystals' ballistic conductances, the specific resistance is 1/G − (1/G₁ + 1/G₂)/2, a formula that takes the arriving electrons' directions to be randomised. 1 fΩ m² is 10⁻¹⁵ Ω m².", "adhesion": "The work of adhesion parts two materials. A bare lead is left with a perfect, pure face, for which any atoms come from or go to its bulk, and a film stays on its other side. The stack has the same layers from both ends, so only its upper side was parted. Each half keeps the stack's plane lattice, and was shaken and relaxed by r²SCAN+rVV10, with no search for reconstructions. The energies are single points with 28 k-points and 0.15 eV of smearing, extrapolated to none, each with a search for lower electronic states, which tries other magnetic orders in r²SCAN+rVV10 only. rev-vdW-DF2 and vdW-DF-cx use r²SCAN+rVV10's structures, scaled evenly to their own mean volume of the two leads."}, "checks_and_errors": {"resistance": "This method missed its lab check. On sharp joins of 27 pairs of elemental metals, the main method differed from the resistances measured in cold, mostly sputtered multilayers by a factor of 1.8 on average, with 16 too high, and several off by over threefold. A magnet counted by a quarter of the sum of its two spins' resistances. Without the 4 pairs that mix most in those samples the mean factor was 1.6. Where two pairs' measurements differ by over 75%, it ordered them rightly 83% of the time. Through a layer of h-BN it was many orders of magnitude under the one measurement, whose transferred sheet may not have been in clean contact. We found no usable measurement for a conducting liner, a residue or a compound's join. As a second code, SIESTA with TBtrans repeated 88 of our smaller junctions in PBEsol, on the same structures and by the same formula. Of those, 53 had a liner or residue, and 81 were drawn at random. It gave no result on 2 more. It hadn't finished 2 more. Our DFT code's whole resistance differed from SIESTA's by a median 1.9%, and by at most 17%.", "adhesion": "Works of adhesion missed our lab check, on 12 similar pairs, nearly all with Cu. Clean cells at 0 K differed from the measurements, most of which were made hot, by 99% of their size on average (10 too high).", "our_tests_of_these_stacks": "In 12 stacks, longer leads with refined k-points moved the resistance by under 4%, but by 9% through graphene. In eight, denser k-points moved the work by under 1%. Relaxing 4 Å more of each lead moved the work by up to 3%, and the resistance by up to 4% in six joins and by 5, 9 and 21% through three crystalline films. In 11 such stacks drawn at random, a search of twice the effort from another seed found a form over 0.01 J/m² lower once, by 0.08 J/m². The match matters more: Mo(001) | TiN(001) | Mo(001) had about three times the resistance and twice the adhesion with Mo[100] along TiN[110], atom for atom, as with their cube axes aligned, at 8:9 cells. ", "limits": "The film has no vacancies or grain boundaries, and its atoms are at rest, so it lacks a real film's own resistivity, and its resistance needn't rise with its thickness. A real liner is often amorphous, off its formula or oxidised. A small repeat has no widely spaced misfit dislocations, and fixes the crystals' orientation and strain."}, "layers_in_r²SCAN+rVV10": {"lower RhAl": {"crystal": "CsCl type", "surface_cells": 5, "principal_strains_in_the_plane_percent": [0.6, -0.4], "strain_along_the_normal_percent": 0.0}, "graphene": {"crystal": "graphene", "surface_cells": 12, "principal_strains_in_the_plane_percent": [0.4, -0.6], "height_from_its_lowest_atom_to_its_highest_A": 0.01, "mean_and_largest_distance_of_an_atom_from_its_crystal's_site_A": [0.0, 0.0], "least_angle_between_its_closest_rows_(zigzag_in_the_sheet)_and_those_of_the_crystal_below_deg": 5}, "upper RhAl": {"crystal": "CsCl type", "surface_cells": 5, "principal_strains_in_the_plane_percent": [0.6, -0.4], "strain_along_the_normal_percent": 0.0, "least_angle_between_its_closest_rows_(zigzag_in_the_sheet)_and_those_of_the_crystal_below_deg": 5}, "atoms_added_to_the_lower_and_the_upper_lead's_perfect_face": [0, 0]}, "resistance": {"by_method": {"r²SCAN": {"specific_resistance_fOhm_m2": 103, "conductance_per_fOhm_m2": 0.009461, "perfect_crystal's_ballistic_conductance_per_fOhm_m2": 0.42, "percent_of_channels_reflected": 97.7, "program's_estimate_of_the_k_sum's_error_in_the_conductance_percent": 1.0}, "PBEsol": {"specific_resistance_fOhm_m2": 83.0, "conductance_per_fOhm_m2": 0.01173, "perfect_crystal's_ballistic_conductance_per_fOhm_m2": 0.431, "percent_of_channels_reflected": 97.3, "program's_estimate_of_the_k_sum's_error_in_the_conductance_percent": 0.9}, "LAK": {"specific_resistance_fOhm_m2": 125, "conductance_per_fOhm_m2": 0.00782, "perfect_crystal's_ballistic_conductance_per_fOhm_m2": 0.404, "percent_of_channels_reflected": 98.1, "program's_estimate_of_the_k_sum's_error_in_the_conductance_percent": 0.9}}, "range_across_methods_as_percent_of_their_mean": 40.9, "what_it_adds_to_a_via_of_10_by_10_nm_in_r²SCAN_ohm": 1030}, "adhesion": {"graphene | upper RhAl": {"work_of_adhesion_J_m2": {"r²SCAN+rVV10": 0.45, "rev-vdW-DF2": 0.38, "vdW-DF-cx": 0.43}, "work_functions_of_the_parted_faces_in_r²SCAN+rVV10_eV": {"lower half": 4.28, "upper half": 4.99}}}, "with_copper_for_comparison": {"Cu(111) | one sheet of graphene | Cu(111)": {"specific_resistance_fOhm_m2": {"r²SCAN": 21.9, "PBEsol": 17.9, "LAK": 26.0}, "work_of_adhesion_J_m2": {"r²SCAN+rVV10": 0.52, "rev-vdW-DF2": 0.4, "vdW-DF-cx": 0.48}}}, "bonds_and_charges_in_r²SCAN+rVV10": {"lower RhAl | graphene": {"spacing_of_the_two_first_layers_A": 3.52, "their_ranges_of_heights_A": [0.15, 0.01], "pairs_of_the_two_materials": {"Al-C": {"shortest_A": 3.47}, "Rh-C": {"shortest_A": 3.61}}, "atoms_at_the_interface": {"lower RhAl": {"Al": {"atoms": 5, "mean_bader_charge_e": 1.71}, "Rh": {"atoms": 5, "mean_bader_charge_e": -2.0}}, "graphene": {"C": {"atoms": 24, "mean_bader_charge_e": -0.01}}}}, "graphene | upper RhAl": {"spacing_of_the_two_first_layers_A": 3.53, "their_ranges_of_heights_A": [0.01, 0.15], "pairs_of_the_two_materials": {"C-Al": {"shortest_A": 3.47}, "C-Rh": {"shortest_A": 3.61}}, "atoms_at_the_interface": {"graphene": {"C": {"atoms": 24, "mean_bader_charge_e": -0.01}}, "upper RhAl": {"Rh": {"atoms": 5, "mean_bader_charge_e": -2.0}, "Al": {"atoms": 5, "mean_bader_charge_e": 1.71}}}}, "the leads' deeper relaxed planes": {"lower RhAl": {"Al": {"atoms": 10, "mean_bader_charge_e": 2.17}, "Rh": {"atoms": 10, "mean_bader_charge_e": -2.02}}, "upper RhAl": {"Rh": {"atoms": 10, "mean_bader_charge_e": -2.02}, "Al": {"atoms": 10, "mean_bader_charge_e": 2.17}}}, "net_bader_charge_e_per_nm2": {"lower RhAl": 0.2, "graphene": -0.3, "upper RhAl": 0.2}}, "structure": {"about": "The relaxed slab. Its first 20 atoms and its next 20 are perfect crystal, which the lower and the upper lead continue.", "cell_A": [[4.2274, 0.0, 0.0], [0.0, 14.7943, 0.0], [0.0, 0.0, 37.0]], "atoms_A": [["Al", 2.114, 13.315, 8.601], ["Al", 2.114, 10.356, 8.601], ["Al", 2.114, 7.397, 8.601], ["Al", 2.114, 4.438, 8.601], ["Al", 2.114, 1.479, 8.601], ["Rh", 0.0, 0.0, 8.601], ["Rh", 0.0, 11.835, 8.601], ["Rh", 0.0, 8.877, 8.601], ["Rh", 0.0, 5.918, 8.601], ["Rh", 0.0, 2.959, 8.601], ["Al", 0.0, 13.315, 6.5], ["Al", 0.0, 10.356, 6.5], ["Al", 0.0, 7.397, 6.5], ["Al", 0.0, 4.438, 6.5], ["Al", 0.0, 1.479, 6.5], ["Rh", 2.114, 0.0, 6.5], ["Rh", 2.114, 11.835, 6.5], ["Rh", 2.114, 8.877, 6.5], ["Rh", 2.114, 5.918, 6.5], ["Rh", 2.114, 2.959, 6.5], ["Rh", 0.0, 1.447, 28.217], ["Rh", 0.0, 4.406, 28.217], ["Rh", 0.0, 7.365, 28.217], ["Rh", 0.0, 10.324, 28.217], ["Rh", 0.0, 13.283, 28.217], ["Al", 2.114, 2.927, 28.217], ["Al", 2.114, 5.886, 28.217], ["Al", 2.114, 8.844, 28.217], ["Al", 2.114, 11.803, 28.217], ["Al", 2.114, 14.762, 28.217], ["Rh", 2.114, 1.447, 30.318], ["Rh", 2.114, 4.406, 30.318], ["Rh", 2.114, 7.365, 30.318], ["Rh", 2.114, 10.324, 30.318], ["Rh", 2.114, 13.283, 30.318], ["Al", 0.0, 2.927, 30.318], ["Al", 0.0, 5.886, 30.318], ["Al", 0.0, 8.844, 30.318], ["Al", 0.0, 11.803, 30.318], ["Al", 0.0, 14.762, 30.318], ["Al", -0.003, 13.315, 14.957], ["Al", -0.004, 10.356, 14.957], ["Al", 0.001, 7.397, 14.957], ["Al", 0.004, 4.438, 14.957], ["Al", 0.002, 1.479, 14.957], ["Rh", 2.113, 0.0, 14.811], ["Rh", 2.109, 11.835, 14.811], ["Rh", 2.112, 8.877, 14.811], ["Rh", 2.117, 5.918, 14.811], ["Rh", 2.118, 2.959, 14.811], ["Al", 2.113, 13.315, 12.822], ["Al", 2.112, 10.356, 12.822], ["Al", 2.114, 7.397, 12.822], ["Al", 2.115, 4.438, 12.822], ["Al", 2.114, 1.479, 12.822], ["Rh", 0.0, 0.0, 12.758], ["Rh", -0.002, 11.835, 12.758], ["Rh", -0.001, 8.877, 12.758], ["Rh", 0.001, 5.918, 12.758], ["Rh", 0.002, 2.959, 12.758], ["Al", 0.0, 13.315, 10.695], ["Al", -0.001, 10.356, 10.695], ["Al", 0.0, 7.397, 10.695], ["Al", 0.001, 4.438, 10.695], ["Al", 0.0, 1.479, 10.695], ["Rh", 2.114, 0.0, 10.693], ["Rh", 2.113, 11.835, 10.693], ["Rh", 2.113, 8.877, 10.693], ["Rh", 2.114, 5.918, 10.693], ["Rh", 2.114, 2.959, 10.693], ["C", 1.762, 6.84, 18.409], ["C", 3.876, 8.073, 18.407], ["C", 1.763, 9.306, 18.406], ["C", 3.876, 10.539, 18.409], ["C", 1.763, 11.772, 18.406], ["C", 3.876, 13.005, 18.41], ["C", 1.763, 14.238, 18.409], ["C", 3.876, 0.676, 18.411], ["C", 1.763, 1.909, 18.412], ["C", 3.876, 3.142, 18.41], ["C", 1.762, 4.375, 18.412], ["C", 3.876, 5.608, 18.408], ["C", 2.464, 8.073, 18.408], ["C", 0.351, 9.306, 18.408], ["C", 2.465, 10.539, 18.411], ["C", 0.351, 11.772, 18.409], ["C", 2.465, 13.005, 18.412], ["C", 0.352, 14.238, 18.411], ["C", 2.464, 0.676, 18.41], ["C", 0.351, 1.909, 18.411], ["C", 2.465, 3.142, 18.407], ["C", 0.351, 4.375, 18.409], ["C", 2.465, 5.607, 18.406], ["C", 0.351, 6.84, 18.408], ["Rh", 2.112, 1.447, 22.007], ["Rh", 2.109, 4.406, 22.007], ["Rh", 2.113, 7.365, 22.007], ["Rh", 2.117, 10.324, 22.007], ["Rh", 2.117, 13.283, 22.007], ["Al", -0.004, 2.927, 21.861], ["Al", -0.003, 5.886, 21.861], ["Al", 0.002, 8.845, 21.861], ["Al", 0.004, 11.803, 21.861], ["Al", 0.001, 14.762, 21.861], ["Rh", -0.001, 1.447, 24.061], ["Rh", -0.002, 4.406, 24.061], ["Rh", -0.001, 7.365, 24.061], ["Rh", 0.002, 10.324, 24.061], ["Rh", 0.001, 13.283, 24.061], ["Al", 2.112, 2.927, 23.997], ["Al", 2.112, 5.886, 23.997], ["Al", 2.114, 8.844, 23.997], ["Al", 2.115, 11.803, 23.997], ["Al", 2.114, 14.762, 23.997], ["Rh", 2.113, 1.447, 26.126], ["Rh", 2.113, 4.406, 26.126], ["Rh", 2.113, 7.365, 26.126], ["Rh", 2.114, 10.324, 26.126], ["Rh", 2.114, 13.283, 26.126], ["Al", -0.001, 2.927, 26.124], ["Al", -0.001, 5.886, 26.124], ["Al", 0.0, 8.844, 26.124], ["Al", 0.0, 11.803, 26.124], ["Al", 0.0, 14.762, 26.124]]}, "run_times": ["r²SCAN+rVV10 relaxation of a bulk crystal, in our DFT code (2 atoms): 13 s on 16 vCPUs (AMD EPYC 9755).", "r²SCAN+rVV10 relaxation of a bulk crystal, in our DFT code (4 atoms): 7 s on 8 vCPUs (AMD EPYC).", "r²SCAN+rVV10 relaxation of the bulk crystals on their common plane lattice, in our DFT code (2 atoms): 33 s on 16 vCPUs (AMD EPYC).", "search for the stack's forms with the learned potentials PET-MAD-XS and PET-MAD, 2 runs (124 atoms): 701 to 1,488 s each on 16 vCPUs (AMD EPYC, Intel Xeon).", "r²SCAN+rVV10 relaxation of the stack, in our DFT code, 4 runs (118 to 124 atoms): 1,199 to 2,302 s each on 16 vCPUs (AMD EPYC, Intel Xeon).", "r²SCAN+rVV10 relaxation of the stack, in our DFT code, which ended unfinished (124 atoms): 2,552 s on 16 vCPUs (Intel Xeon).", "r²SCAN+rVV10 single point of a strained bulk crystal, in our DFT code (2 atoms): 25 s on 16 vCPUs (AMD EPYC).", "r²SCAN+rVV10 single point, in our DFT code (124 atoms): 1,089 s on 32 vCPUs (AMD EPYC).", "r²SCAN+rVV10 relaxation of one of the parted halves, in our DFT code, 2 runs (50 to 74 atoms): 39 to 613 s each on 16 vCPUs (AMD EPYC, AMD EPYC 9755).", "r²SCAN+rVV10 single point, in our DFT code, 2 runs (50 to 74 atoms): 814 to 897 s each on 16 vCPUs (Intel Xeon).", "rev-vdW-DF2 relaxation of a bulk crystal, in our DFT code (2 atoms): 7 s on 16 vCPUs (AMD EPYC).", "rev-vdW-DF2 single point, in our DFT code, 2 runs (50 to 74 atoms): 162 to 183 s each on 16 vCPUs (AMD EPYC).", "vdW-DF-cx relaxation of a bulk crystal, in our DFT code (2 atoms): 8 s on 16 vCPUs (AMD EPYC).", "vdW-DF-cx single point, in our DFT code, 2 runs (50 to 74 atoms): 156 to 711 s each on 16 vCPUs (AMD EPYC, Intel Xeon).", "rev-vdW-DF2 single point, in our DFT code (124 atoms): 337 s on 32 vCPUs (Intel Xeon).", "vdW-DF-cx single point, in our DFT code (124 atoms): 397 s on 32 vCPUs (Intel Xeon).", "r²SCAN transmission in our DFT code (224 atoms): 1,485 s on 32 vCPUs (AMD EPYC).", "r²SCAN transmission in our DFT code (224 atoms): 1,522 s on one H100.", "PBEsol transmission in our DFT code (224 atoms): 3,476 s on 32 vCPUs (Intel Xeon).", "PBEsol transmission in our DFT code (224 atoms): 1,161 s on one H100.", "LAK transmission in our DFT code (224 atoms): 4,122 s on 32 vCPUs (AMD EPYC 9755).", "LAK transmission in our DFT code (224 atoms): 3,301 s on one H100."]}